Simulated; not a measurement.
{"formula": "C5NCl5", "space_group": "Pc", "property": "effective masses", "method": {"name": "r²SCAN+rVV10 without spin–orbit coupling or phonons, as the bare bands' conductivity masses, averaged over each edge's carriers at 300 K", "program": "The DFT code and BoltzTraP2 26.3.1"}, "notes": ["A carrier's mass is the harmonic mean over directions.", "The distance to the next band is the least at one k-point, among the states within 0.1 eV of the edge.", "Coordinates of k are in the reciprocal axes of the conventional cell.", "The remaining notes are on the crystal's structure and ground state.", "In a crystal of molecules, the gap in r²SCAN+rVV10 was typically 35 to 45% narrower than by G₀W₀ in our tests."], "caution": "Some of these results are doubtful; see the notes after them.", "structure": {"cell": {"a": 5.261, "b": 5.15, "c": 14.714, "beta": 99.2}, "sites": [["C", "2a", 0, 0.0516, 0], ["C", "2a", -0.0058, 0.2157, 0.9238], ["C", "2a", 0.1965, 0.0798, 0.0756], ["C", "2a", 0.1899, 0.4004, 0.9275], ["C", "2a", 0.3797, 0.2734, 0.0707], ["N", "2a", 0.3745, 0.4267, 0.9988], ["Cl", "2a", 0.2091, 0.1177, 0.6694], ["Cl", "2a", 0.1973, 0.3892, 0.3367], ["Cl", "2a", 0.6279, 0.3194, 0.1606], ["Cl", "2a", 0.7698, 0.1804, 0.5003], ["Cl", "2a", 0.7567, 0.1893, 0.831]], "relaxed_in": "r²SCAN+rVV10", "starting_structure": "a calculated one from the Materials Cloud three-dimensional crystals database, as copied in the data set Massive Atomic Diversity"}, "values": {"electron_mass_mₑ": 2.5, "electron_masses_by_direction_mₑ": {"at 3° from a": 1.3, "along b": 4.2, "at 3° from the normal to the ab plane": 5.4}, "electron_density_of_states_mass_mₑ": 2.4, "effective_density_of_conduction_states_at_300_K_per_cm3": 9.6e+19, "conduction_bottom_at": "zone-boundary point k = (0.5, 0, 0)", "distance_to_the_next_conduction_band_eV": 0.0, "hole_mass_mₑ": 7.0, "hole_masses_by_direction_mₑ": {"at 18° from the normal to the ab plane": 3.7, "at 18° from a": 13, "along b": 13}, "hole_density_of_states_mass_mₑ": 6.4, "effective_density_of_valence_states_at_300_K_per_cm3": 4e+20, "valence_top_at": "zone-boundary point k = (0.5, 0, 0)", "distance_to_the_next_valence_band_eV": 0.0}, "ground_state": {"method": "r²SCAN+rVV10", "program": "dft", "energy_above_hull_meV_per_atom": 77, "magnetic_order": "none"}, "notes_on_the_results": {"on_the_method": {"known_error": "We have no test on crystals of molecules or on bands as narrow as its holes', whose masses depend strongly on the functional, and whose real carriers often hop as small polarons."}}, "run_times": {"this_property": ["r²SCAN+rVV10 single point with band energies, 5 runs (22 atoms, 30 k-points): from 27 s (bands at 45 k-points) to 1.8 min (bands at 254 k-points) on 16 vCPUs (Intel Xeon), summing to 5.5 min.", "BoltzTraP2, band interpolation and Boltzmann transport (22 atoms, 6 bands, 534 irreducible k-points): 4 s on 4 vCPUs (AMD EPYC).", "Together these used 87 vCPU-minutes."]}}